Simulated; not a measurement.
{"formula": "MgCd2As2", "space_group": "P-3m1", "property": "refractive index and optical absorption", "method": {"name": "r²SCAN by independent particles, moved to HSE06's gap, without excitons, local fields, phonons or spin–orbit coupling", "program": "dft", "known_error": "In our tests on 54 crystals with direct gaps over 1.2 eV, it missed the refractive index measured below the gap by 3% on average, while Abbe numbers were about a quarter too high, and absorption near the edge was often only half the measured."}, "caution": "Some of these results are doubtful; see the notes after them.", "values": {"refractive_index_at_long_wavelengths": 3.84, "electronic_permittivity": 14.7, "refractive_index_at_589_nm": 4.49, "refractive_index_at_589_nm_by_polarisation": {"across c": 4.36, "along c": 4.74}, "birefringence_at_long_wavelengths": 0.262, "birefringence_at_589_nm": 0.375, "abbe_number": null, "onset_of_direct_absorption_at_1_per_μm_eV": 0.68, "onset_above_band_gap_eV": 0.21, "onset_of_direct_absorption_at_10_per_μm_eV": 1.68, "direct_absorption_at_589_nm_per_μm": 23, "efficiency_of_an_ideal_solar_cell_0.5_μm_thick_by_direct_absorption_percent": 11.8}, "structure": {"cell": {"a": 4.3, "c": 6.964}, "sites": [["Mg", "1a", 0, 0, 0], ["Cd", "2d", "1/3", "2/3", 0.3706], ["As", "2d", "1/3", "2/3", 0.7842]], "relaxed_in": "r²SCAN", "starting_structure": "a calculated one from the Alexandria database"}, "ground_state": {"method": "r²SCAN", "program": "dft", "energy_above_hull_meV_per_atom": 44, "magnetic_order": "none"}, "notes_on_the_results": {"notes": ["Every transition is moved up by 0.11 eV, which makes the least direct gap 0.55 eV, as in HSE06. The band gap in HSE06 is 0.47 eV, and without phonons nothing is absorbed between the two.", "The transition across r²SCAN's least direct gap, at Γ, is allowed: its Kane energy 2|p|²/m is 7.37 eV, as a mean over polarisations (11 across c and 0.00 along c). That is summed over the 2 transitions within about 0.03 eV of the lowest. Another strong transition lies only 0.14 eV higher, and isn't counted.", "Some polarisation reaches 1 per μm at 0.62 eV, and at 0.74 eV all of them do, a spread of 0.12 eV. By axis, it is first reached at 0.62 eV across c and 0.74 eV along c.", "Up to 8 eV, the mean ε₂, smoothed by 0.1 eV, has a peak of 21 at 3.1 eV.", "Light of 589 nm lies above the direct gap, so the index there is the real part of a complex one, which we haven't tested and which can change fast with the wavelength. The mean index rises by 0.1055 from 656 to 486 nm, for an Abbe number of 33.1, which doesn't count, since the crystal absorbs at or near those wavelengths.", "Sunlight (AM1.5G) offers 66.8 mA/cm² above the band gap of 0.47 eV, of which a film 500 nm thick on a mirror, with no reflection at its front, absorbs 59.5 by direct transitions. With only the radiative loss of a perfect absorber with that gap, a film's efficiency would be 11.8%.", "The onsets share the error of HSE06's gap. In our tests on 27 semiconductors to which it gave under 1 eV, HSE06 missed the measured gap by 0.2 eV on average.", "The remaining notes are on the crystal's structure and ground state.", "In r²SCAN, a gap as narrow as this crystal's is often half the real one, or less."]}, "run_times": {"this_property": ["HSE06 single point with band energies (5 atoms, 196 k-points, bands at 7 k-points): 30 s on 16 vCPUs (Intel Xeon).", "r²SCAN single point with independent-particle optics (5 atoms, 320 k-points, 62 bands, k·p interpolation between the k-points): 35 s on 4 vCPUs (Intel Xeon).", "r²SCAN single point with independent-particle optics (5 atoms, 320 k-points, 1 k-point for the optics, 7 empty bands): 12 s on 4 vCPUs (Intel Xeon).", "Together these used 11 vCPU-minutes."]}}